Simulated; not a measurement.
{"formula": "KTl2Np3S8", "space_group": "R3m", "property": "relaxed structure and formation energy", "method": {"name": "r²SCAN+rVV10", "program": "dft", "known_error": "On compounds of Pa to Cm in our tests, with or without rVV10, it missed over 50 measured formation enthalpies by 0.07 to 0.08 eV per atom and 147 volumes by 2.2% on average."}, "notes": ["A learned potential took the relaxation's first steps, and DFT finished it. No distortion of lower symmetry was looked for, except any that an order of spins or orbitals brings, so the crystal may be unstable against one.", "The values with spin–orbit coupling rest on a further run, with no atom moved and the spins started along c. All the others leave it out. With Pa to Cm we haven't tested the coupling's effect on the formation energy against measurement, and it can differ much between functionals and between programs.", "The hull is built from a list of measured and predicted phases of these elements, in the same method. Most of those were relaxed by a learned potential and then loosely by DFT, which in a few left the potential's cell as it was.", "In our tests the cohesive energies of Th to Cm missed by up to 1 eV per atom.", "Without spin–orbit coupling, which lowers free atoms of Tl, Pb, Bi and Po, the cohesive energy is too high.", "The states at the Fermi level are averaged over about 0.1 eV.", "A label such as Tl1 counts that element's sites, in the structure's order.", "The formation energy is relative to bcc K, hcp Tl, α-Np and orthorhombic S₈.", "Our list of phases has no other structure of this formula, so none was compared.", "A partly filled 5f shell has several states in r²SCAN, and a calculation can end in one that is up to 0.1 eV per atom above the lowest, with another gap and another ranking of the magnetic orders.", "The moments on neptunium are the spins alone, without the orbital moment, which opposes the spin and is usually as large or larger. The real moments on neptunium, and their order, may be quite different, or they may vanish.", "Neptunium has no stable isotope, so this crystal is radioactive.", "r²SCAN puts the filled 5f levels of neptunium too high and the empty ones too low, which can close a gap, and then makes its magnetic order unreliable.", "r²SCAN+rVV10 can give a metal moments that are too large, or that the real one lacks, and can choose the wrong order."], "caution": "Some of these results are doubtful; see the notes after them.", "values": {"formation_energy_eV_per_atom": -1.367, "energy_above_hull_meV_per_atom": 121, "cohesive_energy_eV_per_atom": 4.58, "band_gap_eV": 0.0, "states_at_fermi_level_per_eV_per_atom": 0.28, "unenhanced_sommerfeld_coefficient_mJ_per_K2_per_mol_of_atoms": 0.66, "density_g_per_cm3": 5.54, "volume_Å3_per_atom": 30.28, "magnetic_order": "ferromagnetic", "kind_of_order_is_decided_in_this_method": false, "net_moment_μB_per_formula_unit": 8.0, "formation_energy_with_spin_orbit_eV_per_atom": -1.344, "band_gap_with_spin_orbit_eV": 0.0, "states_at_fermi_level_with_spin_orbit_per_eV_per_atom": 0.35, "dimensions_of_bonding": 3, "is_polar": true, "nearest_neighbours_Å": {"Np–S": 2.65, "Tl–S": 2.9, "K–S": 3.01}, "neighbours": {"K": "4 S (3 at 3.01 and 1 at 3.02 Å) [KS₄, with angles of 95 and 121°]", "Tl1": "4 S (3 at 2.90 and 1 at 3.21 Å) [TlS₄, with angles of 100 and 117°]", "Tl2": "6 S (3 at 3.08 and 3 at 3.15 Å)", "Np": "6 S at 2.65 to 2.74 Å [NpS₆ octahedron, angles 82 to 99°]", "S1": "3 Np at 2.74 Å and 1 Tl at 3.21 Å", "S2": "3 Np at 2.73 Å and 1 K at 3.02 Å", "S3": "2 Np at 2.65 Å (100° apart), 1 K at 3.01 Å and 1 Tl at 3.08 Å", "S4": "2 Np at 2.67 Å and 2 Tl at 2.90 and 3.15 Å"}, "lowest_mixture_of_other_formulas": [{"formula": "Tl2NpS3", "space_group": "Fddd", "share_of_atoms": 0.429, "formation_energy_eV_per_atom": -1.172, "structure_is_from": "Alexandria"}, {"formula": "KNp2S6", "space_group": "Immm", "share_of_atoms": 0.321, "formation_energy_eV_per_atom": -1.556, "structure_is_by_analogy": true}, {"formula": "Np3S5", "space_group": "Pnma", "share_of_atoms": 0.143, "formation_energy_eV_per_atom": -2.07, "structure_is_from": "the Materials Project"}, {"formula": "K2NpS3", "space_group": "C2/m", "share_of_atoms": 0.107, "formation_energy_eV_per_atom": -1.769, "structure_is_from": "Alexandria"}], "energy_above_that_mixture_meV_per_atom": 121}, "structure": {"cell": {"a": 8.145, "c": 22.136}, "sites": [["K", "3a", 0, 0, 0], ["Tl", "3a", 0, 0, 0.2594], ["Tl", "3a", 0, 0, 0.6369], ["Np", "9b", 0.1668, 0.8332, 0.4672], ["S", "3a", 0, 0, 0.4042], ["S", "3a", 0, 0, 0.8635], ["S", "9b", 0.1513, 0.8487, 0.7375], ["S", "9b", 0.1825, 0.8175, 0.1989]], "relaxed_in": "r²SCAN+rVV10", "before_relaxation": {"source": "a calculated one from the Alexandria database", "space_group": "R3m", "cell": {"a": 8.109, "c": 22.921}, "sites": [["K", "3a", 0, 0, 0], ["Tl", "3a", 0, 0, 0.2603], ["Tl", "3a", 0, 0, 0.6377], ["Np", "9b", 0.1668, 0.8332, 0.4679], ["S", "3a", 0, 0, 0.4078], ["S", "3a", 0, 0, 0.8625], ["S", "9b", 0.1501, 0.8499, 0.7403], ["S", "9b", 0.1825, 0.8175, 0.1961]]}}, "notes_on_the_results": {"notes": ["Through its 4 S, Tl1 shares corners with 3 Tl (Tl–S–Tl 105°) and 9 Np. Through its 6 S, Tl2 shares edges with 6 Np, and corners with 3 Tl (Tl–S–Tl 105°). Through its 6 S, Np shares edges with 2 Tl and 4 Np, and corners with 3 Tl. That count leaves out K.", "The magnetic order is undecided, since an order that lay near or below parallel spins in rougher runs has no final run on this structure.", "A distortion to a lower symmetry strains the crystal by up to 0.6% and shifts atoms by up to 0.03 Å, which is averaged out in the structure that is given."]}, "run_times": {"relaxation_and_ground_state": ["The learned potential PET-OMat, first guess at the structure, which DFT may not use (14 atoms): 9 s on 4 vCPUs (AMD EPYC).", "r²SCAN+rVV10 single point, 2 runs (14 atoms): 1.9 min (100 k-points, light settings) and 4.3 min (25 k-points, spin-polarised) on 4 vCPUs (Intel Xeon).", "r²SCAN+rVV10 single point, 10 runs (spin-polarised): from 32 s (14 atoms, 128 k-points, light settings) to 65 min (14 atoms, 6×6×6 k-mesh) on 16 vCPUs, summing to 2.1 h.", "r²SCAN+rVV10 single point, 2 runs (28 atoms, 64 k-points, spin-polarised, light settings): 13 to 29 min each on 32 vCPUs (Intel Xeon).", "r²SCAN+rVV10 relaxation, 4 runs (spin-polarised): from 1.9 min (14 atoms, 6×6×6 k-mesh, 2 steps) to 85 min (28 atoms, 24 k-points, 20 steps) on 16 vCPUs, summing to 2.0 h.", "r²SCAN+rVV10 relaxation, 5 runs (28 atoms, spin-polarised): from 58 min (60 k-points, 4 steps) to 2.4 h (30 k-points, 25 steps) on 32 vCPUs (Intel Xeon), summing to 6.9 h.", "r²SCAN+rVV10 relaxation, with its SCF unconverged, 4 runs (28 atoms, spin-polarised): from 4.5 min (24 k-points) to 22 min (60 k-points) on 16 vCPUs, summing to 50 min.", "r²SCAN+rVV10 single point with band energies, 2 runs (14 atoms, 6×6×6 k-mesh, spin-polarised): 53 min (bands at 260 k-points) and 74 min (bands at 7 k-points) on 16 vCPUs (Intel Xeon).", "r²SCAN+rVV10 single point with density of states (14 atoms, 48 k-points, 384-point k-mesh for the density of states, spin-polarised): 15 min on 16 vCPUs (Intel Xeon).", "r²SCAN+rVV10+SOC single point with density of states (14 atoms, 48 k-points, 384-point k-mesh for the density of states): 31 min on 16 vCPUs (AMD EPYC).", "Together these used 368 vCPU-hours."]}}